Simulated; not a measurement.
{"formula": "Cu2MnGeTe2S2", "space_group": "Fmm2", "property": "relaxed structure and formation energy", "method": {"name": "r²SCAN", "program": "dft", "known_error": "On compounds other than oxides and halides in our tests, it missed measured formation enthalpies by 0.06 eV per atom and volumes by 1.6% on average. Its competing phases and elements may have used any of our builds. Put on one zero, their energies agreed within 0.13 meV per atom in nine of ten, but about one magnetic run in fifty ended in another state."}, "notes": ["A learned potential took the relaxation's first steps, and DFT finished it. No distortion of lower symmetry was looked for, except any that an order of spins or orbitals brings, so the crystal may be unstable against one.", "The values with spin–orbit coupling rest on a further run, with no atom moved and the spins started along c. All the others leave it out.", "The hull is built from a list of measured and predicted phases of these elements, in the same method. Most of those were relaxed by a learned potential and then loosely by DFT, which in a few left the potential's cell as it was.", "In our tests the cohesive energies of 22 transition metals missed by 0.4 eV per atom on average, and a compound carries its elements' errors in proportion.", "Our list of phases has no other structure of this formula, so none was compared.", "Its gap is called direct or indirect in the zone of the magnetic cell, which is twice as large as the crystal's primitive cell and folds its bands.", "r²SCAN can choose the wrong magnetic order, or give one to a crystal that really has none."], "caution": "Some of these results are doubtful; see the notes after them.", "structure": {"cell": {"a": 8.095, "b": 8.122, "c": 11.183}, "sites": [["Cu", "8b", 0.25, 0.25, 0], ["Mn", "4a", 0, 0, 0.1909], ["Ge", "4a", 0, 0, 0.7198], ["Te", "8c", 0, 0.246, 0.3574], ["S", "8d", 0.2284, 0, 0.5955]], "relaxed_in": "r²SCAN", "before_relaxation": {"source": "a calculated one from the Open Quantum Materials Database", "space_group": "Fmm2", "cell": {"a": 8.052, "b": 8.157, "c": 11.32}, "sites": [["Cu", "8b", 0.25, 0.25, 0], ["Mn", "4a", 0, 0, 0.1906], ["Ge", "4a", 0, 0, 0.7199], ["Te", "8c", 0, 0.2386, 0.3556], ["S", "8d", 0.2342, 0, 0.5949]]}}, "values": {"formation_energy_eV_per_atom": -0.367, "energy_above_hull_meV_per_atom": 84, "cohesive_energy_eV_per_atom": 3.54, "band_gap_eV": 0.47, "gap_is_direct": true, "least_direct_gap_eV": 0.47, "density_g_per_cm3": 5.18, "volume_Å3_per_atom": 22.98, "magnetic_order": "antiferromagnetic", "kind_of_order_is_decided_in_this_method": true, "net_moment_μB_per_formula_unit": 0.0, "formation_energy_with_spin_orbit_eV_per_atom": -0.363, "band_gap_with_spin_orbit_eV": 0.47, "dimensions_of_bonding": 3, "is_polar": true, "nearest_neighbours_Å": {"Cu–S": 2.3, "Ge–S": 2.31, "Mn–S": 2.44, "Ge–Te": 2.57}, "neighbours": {"Cu": "2 S at 2.30 Å (125° apart) and 2 Te at 2.58 Å [CuS₂Te₂ tetrahedron, angles 103 to 125°]", "Mn": "2 S at 2.44 Å (128° apart) and 2 Te at 2.73 Å [MnS₂Te₂, with angles of 94, 107 and 128°]", "Ge": "2 S at 2.31 Å (106° apart) and 2 Te at 2.57 Å [GeS₂Te₂ tetrahedron]", "Te": "1 Ge at 2.57 Å, 2 Cu at 2.58 Å and 1 Mn at 2.73 Å", "S": "2 Cu at 2.30 Å, 1 Ge at 2.31 Å and 1 Mn at 2.44 Å"}, "shortest_distances_of_other_pairs_Å": {"Cu–Mn": 3.57, "Cu–Ge": 3.78}, "lowest_mixture_of_other_formulas": [{"formula": "Cu5Ge2Te7", "space_group": "C2", "share_of_atoms": 0.45, "formation_energy_eV_per_atom": -0.136, "structure_is_by_analogy": true}, {"formula": "MnS", "space_group": "F-43m", "share_of_atoms": 0.25, "formation_energy_eV_per_atom": -1.12, "structure_is_from": "the Materials Project"}, {"formula": "Cu5Ge2S7", "space_group": "C2", "share_of_atoms": 0.25, "formation_energy_eV_per_atom": -0.427, "structure_is_by_analogy": true}, {"formula": "GeTe", "space_group": "R-3m", "share_of_atoms": 0.05, "formation_energy_eV_per_atom": -0.066, "structure_is_from": "Alexandria"}], "energy_above_that_mixture_meV_per_atom": 84}, "notes_on_the_results": {"notes": ["Through its 2 Te and 2 S, Cu shares corners with 4 Cu (Cu–Te/S–Cu 104 to 124°), 4 Mn and 4 Ge. Through its 2 Te and 2 S, Mn shares corners with 8 Cu and 4 Ge. Through its 2 Te and 2 S, Ge shares corners with 8 Cu and 4 Mn.", "The formation energy is relative to fcc Cu, antiferromagnetic δ-Mn (lower in r²SCAN than its usual form), diamond Ge, trigonal Te and orthorhombic S₈.", "The MnS in the mixture lies 45 meV per atom below its usual form, which is in space group Fm-3m (COD 9008675).", "Without a U, the gap in r²SCAN of a compound with moments on an open d shell can be several times too narrow."]}, "run_times": {"relaxation_and_ground_state": ["The learned potential PET-OMat, first guess at the structure, which DFT may not use (8 atoms): 9 s on 4 vCPUs (Intel Xeon).", "r²SCAN single point, 11 runs (spin-polarised): from 10 s (8 atoms, 75 k-points, light settings) to 67 s (8 atoms, 200 k-points) on 4 vCPUs, summing to 4.5 min.", "r²SCAN single point, 2 runs (16 atoms, spin-polarised): 21 s (64 k-points, light settings) and 29 s (128 k-points) on 16 vCPUs (AMD EPYC).", "r²SCAN relaxation (8 atoms, 200 k-points, spin-polarised, 7 steps): 25 s on 16 vCPUs (AMD EPYC).", "r²SCAN single point with band energies, 4 runs (16 atoms, spin-polarised): from 21 s (40 k-points, bands at 11 k-points) to 96 s (128 k-points, bands at 226 k-points) on 16 vCPUs (AMD EPYC), summing to 3.4 min.", "r²SCAN+SOC single point with band energies (16 atoms, 40 k-points, bands at 11 k-points): 44 s on 16 vCPUs (AMD EPYC).", "Together these used 1.7 vCPU-hours."]}}